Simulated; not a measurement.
{"material": "ZrO2, stress-free", "wanted": "its permittivity, stiffness and piezoelectric constants", "series": ["Fluorite oxides, in a cell of 32 formula units, stress-free: the host changes"], "method": "Plane-wave PAW DFT in our DFT code, at 0 K, in a neutral periodic cell of 32 formula units, Zr32O64, with a smooth cutoff centred at 570 eV (510 in HSE06). Structures were searched with the learned potential PET-MAD, and relaxed on the forces of r²SCAN+rVV10. The cell's edges are relaxed and its angles held, but for the monoclinic one. Values in r²SCAN, PBEsol, LDA and HSE06 are each relaxed again in that functional, on its own lattice. Gaps are between the last filled and the first empty level on four k-points that include Γ, after a search for lower electronic states. Optical permittivities and Born charges are by perturbation theory, on k-points that our DFT code refines. The ions' harmonic response, the stiffness and the Berry phases are by finite differences on the k-point (¼, ¼, ¼), and in HSE06 on those four points.", "definitions": "Permittivities are relative and at fixed strain, stiffnesses are at fixed field, and piezoelectric constants are the proper ones. All are those of one domain, with no part from moving walls, hopping defects or a change of phase. Axes 1, 2 and 3 are x, y and z, which lie along or near each cell's a, b and c. In the polar phase a is the long axis, and c points along the polarisation as counted from the fluorite structure. The tetragonal phase has a cell like the fluorite's, and its fourfold axis is that of its largest shift, which is usually a. d33f is along c, with the plane across it clamped. A mean is a third of the trace. The effective polar frequency is that at which one vibration with all the Born charges' strength would give the ions' part of the permittivity. The shifts are means along axis 3, for a field or a strain along it, and linearity is tested only there. Coordinations are Hoppe's effective ones.", "known_errors": ["Mean errors of r²SCAN+rVV10 against measurements at room temperature, with marks that were set beforehand: monoclinic and polar fluorites' static permittivity, 17% on 4 values (mark 25%); bulk yttria-stabilised zirconia's static permittivity, 21% on 4 values (mark 20%) and 44% on 1 change with doping, which misses; doped tetragonal and cubic films' static permittivity, 41% on 6 values (mark 25%), which misses; yttria-stabilised zirconia's optical permittivity, 9% on 1 value (mark 10%).", "For HfO2 and its alloys alone, the sizes were off by these amounts: static permittivity −31 to +145% (8 values).", "For ZrO2 and its alloys alone, the sizes were off by these amounts: static permittivity −11 to +27% (6 values); optical permittivity +9% (1 value).", "Laboratories differ by up to about half on these permittivities. Stiffnesses, piezoelectric constants, strained films and uncompensated vacancies weren't checked against measurements.", "Against denser k-meshes, in one or two doped cells, the semilocal permittivities, stiffnesses and e33 moved by 0.2% at most, and the shears' e by under 2%, but the one k-point splits tetragonal HfO2's two equal principal values by up to 6%.", "In 16 polar cells VASP, along our DFT code's patterns of shifts, differed on average by 2.9% in the ions' part of ε33, 3.7% in e33 and 0.6% in C33.", "In 3 doped hafnias, the standard deviation between two or three quasi-random arrangements was 0 to 2% in the monoclinic phase's mean static permittivity, 1 to 5% in the polar one's, 18 to 39% in the tetragonal one's and 7 to 43% in e33.", "In 5 doped zirconias, the standard deviation between two or three quasi-random arrangements was 0 to 1% in the monoclinic phase's mean static permittivity, 1 to 10% in the polar one's, 2 to 7% in the tetragonal one's and 3 to 32% in e33."], "phases": {"polar orthorhombic (Pca2₁)": {"mean_static_permittivity": {"r²SCAN+rVV10": 25.0, "r²SCAN": 25.8, "PBEsol": 26.4, "LDA": 24.5, "HSE06": 24.8}, "static_permittivity_11_22_33": {"r²SCAN+rVV10": [21.4, 26.9, 26.7], "r²SCAN": [21.9, 28.1, 27.6], "PBEsol": [22.7, 29.0, 27.4], "LDA": [21.3, 26.8, 25.5], "HSE06": [21.0, 26.8, 26.5]}, "mean_optical_permittivity": {"r²SCAN+rVV10": 5.06, "r²SCAN": 5.04, "PBEsol": 5.52, "LDA": 5.5, "HSE06": 4.69}, "e33_C_per_m2": {"r²SCAN+rVV10": -1.66, "r²SCAN": -1.48, "PBEsol": -1.56, "LDA": -1.78, "HSE06": -1.41}, "e31_C_per_m2": {"r²SCAN+rVV10": -1.67, "r²SCAN": -1.94, "PBEsol": -1.57, "LDA": -1.21, "HSE06": -2.01}, "e32_C_per_m2": {"r²SCAN+rVV10": -1.91, "r²SCAN": -1.91, "PBEsol": -1.8, "LDA": -1.72, "HSE06": -1.81}, "e15_C_per_m2": {"r²SCAN+rVV10": -0.26, "r²SCAN": -0.31, "PBEsol": -0.26, "LDA": -0.19, "HSE06": -0.32}, "e24_C_per_m2": {"r²SCAN+rVV10": 0.73, "r²SCAN": 0.74, "PBEsol": 0.78, "LDA": 0.77, "HSE06": 0.65}, "d33_pm_per_V": {"r²SCAN+rVV10": -2.7, "r²SCAN": -1.9, "PBEsol": -2.5, "LDA": -3.5, "HSE06": -1.7}, "d31_pm_per_V": {"r²SCAN+rVV10": -2.4, "r²SCAN": -3.8, "PBEsol": -2.3, "LDA": -0.7, "HSE06": -4.2}, "d32_pm_per_V": {"r²SCAN+rVV10": -3.1, "r²SCAN": -3.0, "PBEsol": -3.1, "LDA": -2.9, "HSE06": -2.5}, "d15_pm_per_V": {"r²SCAN+rVV10": -2.8, "r²SCAN": -3.6, "PBEsol": -3.1, "LDA": -2.0, "HSE06": -3.9}, "d24_pm_per_V": {"r²SCAN+rVV10": 8.3, "r²SCAN": 8.5, "PBEsol": 9.5, "LDA": 8.9, "HSE06": 7.2}, "d33f_pm_per_V": {"r²SCAN+rVV10": -4.43, "r²SCAN": -3.9, "PBEsol": -4.29, "LDA": -4.76, "HSE06": -3.56}, "C11_C22_C33_GPa": {"r²SCAN+rVV10": [379, 389, 375], "r²SCAN": [357, 388, 381], "PBEsol": [368, 376, 364], "LDA": [405, 394, 373], "HSE06": [355, 405, 398]}, "C23_C13_C12_GPa": {"r²SCAN+rVV10": [126, 111, 148], "r²SCAN": [126, 103, 137], "PBEsol": [125, 113, 146], "LDA": [133, 129, 167], "HSE06": [131, 101, 136]}, "C44_C55_C66_GPa": {"r²SCAN+rVV10": [88, 91, 127], "r²SCAN": [86, 84, 122], "PBEsol": [82, 85, 121], "LDA": [87, 94, 131], "HSE06": [90, 84, 123]}, "Hill_bulk_and_shear_moduli_GPa": {"r²SCAN+rVV10": [212, 110], "r²SCAN": [206, 107], "PBEsol": [208, 104], "LDA": [225, 110], "HSE06": [210, 110]}, "gap_eV": {"r²SCAN+rVV10": 4.4, "r²SCAN": 4.4, "PBEsol": 3.87, "LDA": 3.9, "HSE06": 5.57}, "lattice_constants_A": {"r²SCAN+rVV10": [5.271, 5.061, 5.083], "r²SCAN": [5.286, 5.072, 5.097], "PBEsol": [5.257, 5.051, 5.071], "LDA": [5.213, 5.016, 5.031], "HSE06": [5.268, 5.057, 5.083]}, "what_explains_them_in_r²SCAN+rVV10": {"volume_per_cation_site_A3": 33.89, "density_g_per_cm3": 6.037, "by_element": {"Zr": {"coordination": 6.8, "bond_A": 2.147, "bader_charge_e": 2.69, "mean_born_charge_e": 5.38, "shift_against_O_pm_per_MV_per_cm": 0.88, "shift_against_O_pm_per_percent_of_strain": -1.21}, "O": {"coordination": 3.4, "bond_A": 2.145, "bader_charge_e": -1.35, "mean_born_charge_e": -2.69}}, "anions'_mean_polar_shift_A": 0.289, "effective_polar_frequency_per_cm": 307, "ions'_part_of_the_permittivity_33": {"linear": 21.7, "between fields of ±1 MV/cm": 21.7}, "with_the_ions_clamped": {"e33_C_per_m2": 0.66, "C33_GPa": 423}, "ions'_part_of_e33_C_per_m2": {"linear": -2.33, "between strains of ±0.5%": -2.33}}}, "tetragonal (P4₂/nmc)": {"mean_static_permittivity": {"r²SCAN+rVV10": 48.7, "r²SCAN": 56.8, "PBEsol": 51.5, "LDA": 40.2, "HSE06": 52.3}, "static_permittivity's_principal_values": {"r²SCAN+rVV10": [18.2, 63.4, 64.4], "r²SCAN": [18.0, 75.4, 76.9], "PBEsol": [19.5, 66.8, 68.3], "LDA": [20.1, 49.8, 50.6], "HSE06": [18.3, 69.3, 69.3]}, "mean_optical_permittivity": {"r²SCAN+rVV10": 5.11, "r²SCAN": 5.08, "PBEsol": 5.59, "LDA": 5.6, "HSE06": 4.74}, "Hill_bulk_and_shear_moduli_GPa": {"r²SCAN+rVV10": [195, 79]}, "gap_eV": {"r²SCAN+rVV10": 4.6, "r²SCAN": 4.6, "PBEsol": 4.01, "LDA": 3.98, "HSE06": 5.74}, "lattice_constants_A": {"r²SCAN+rVV10": [5.201, 5.082, 5.082], "r²SCAN": [5.227, 5.092, 5.093], "PBEsol": [5.178, 5.069, 5.069], "LDA": [5.112, 5.031, 5.031], "HSE06": [5.201, 5.074, 5.074]}, "share_of_Hf_and_Zr_with_eight_bonds_of_those_that_vacancies_allow": {"r²SCAN+rVV10": 1.0, "r²SCAN": 1.0, "PBEsol": 1.0, "LDA": 1.0, "HSE06": 1.0}, "what_explains_them_in_r²SCAN+rVV10": {"volume_per_cation_site_A3": 33.58, "density_g_per_cm3": 6.094, "by_element": {"Zr": {"coordination": 6.7, "bond_A": 2.156, "bader_charge_e": 2.7, "mean_born_charge_e": 5.45, "shift_against_O_pm_per_MV_per_cm": 2.3}, "O": {"coordination": 3.3, "bond_A": 2.156, "bader_charge_e": -1.35, "mean_born_charge_e": -2.73}}, "anions'_mean_tetragonal_shift_along_a_b_c_A": [0.26, 0.0, 0.0], "effective_polar_frequency_per_cm": 210, "ions'_part_of_the_permittivity_33": {"linear": 58.6, "between fields of ±1 MV/cm": 58.5}}}, "monoclinic (P2₁/c)": {"mean_static_permittivity": {"r²SCAN+rVV10": 19.8, "r²SCAN": 20.1, "PBEsol": 20.6, "LDA": 19.5, "HSE06": 19.2}, "static_permittivity's_principal_values": {"r²SCAN+rVV10": [16.1, 20.7, 22.5], "r²SCAN": [16.6, 20.9, 22.7], "PBEsol": [16.9, 21.5, 23.5], "LDA": [15.9, 20.3, 22.3], "HSE06": [16.2, 19.9, 21.6]}, "mean_optical_permittivity": {"r²SCAN+rVV10": 4.89, "r²SCAN": 4.86, "PBEsol": 5.31, "LDA": 5.3, "HSE06": 4.52}, "Hill_bulk_and_shear_moduli_GPa": {"r²SCAN+rVV10": [170, 93]}, "gap_eV": {"r²SCAN+rVV10": 4.15, "r²SCAN": 4.16, "PBEsol": 3.59, "LDA": 3.61, "HSE06": 5.3}, "lattice_constants_A": {"r²SCAN+rVV10": [5.293, 5.129, 5.23], "r²SCAN": [5.337, 5.156, 5.22], "PBEsol": [5.296, 5.128, 5.21], "LDA": [5.24, 5.085, 5.182], "HSE06": [5.324, 5.15, 5.197]}, "what_explains_them_in_r²SCAN+rVV10": {"angles_deg": [90.0, 90.0, 99.2], "volume_per_cation_site_A3": 35.04, "density_g_per_cm3": 5.839, "by_element": {"Zr": {"coordination": 6.7, "bond_A": 2.142, "bader_charge_e": 2.68, "mean_born_charge_e": 5.3, "shift_against_O_pm_per_MV_per_cm": 0.56}, "O": {"coordination": 3.4, "bond_A": 2.143, "bader_charge_e": -1.34, "mean_born_charge_e": -2.65}}, "effective_polar_frequency_per_cm": 349, "ions'_part_of_the_permittivity_33": {"linear": 15.7, "between fields of ±1 MV/cm": 15.7}}}}, "r²SCAN+rVV10_structure_of_the_polar_phase": {"cell_A": [[10.541, 0.0, 0.0], [0.0, 10.122, 0.0], [0.0, 0.0, 10.165]], "fractional_positions": {"Zr": "0.9846 0.9915 0.0000; 0.9846 0.9915 0.5000; 0.0154 0.7585 0.7500; 0.0154 0.7585 0.2500; 0.9846 0.4915 0.0001; 0.9846 0.4915 0.5000; 0.0154 0.2585 0.7500; 0.0154 0.2585 0.2500; 0.7654 0.9915 0.7501; 0.7654 0.9915 0.2501; 0.7346 0.7585 0.0001; 0.7346 0.7585 0.5001; 0.7654 0.4915 0.7501; 0.7654 0.4915 0.2501; 0.7346 0.2585 0.0001; 0.7346 0.2585 0.5001; 0.4846 0.9915 0.0000; 0.4846 0.9915 0.5000; 0.5154 0.7585 0.7500; 0.5154 0.7585 0.2500; 0.4846 0.4915 0.0001; 0.4846 0.4915 0.5000; 0.5154 0.2585 0.7500; 0.5154 0.2585 0.2500; 0.2654 0.9915 0.7501; 0.2654 0.9915 0.2501; 0.2346 0.7585 0.0001; 0.2346 0.7585 0.5001; 0.2654 0.4915 0.7501; 0.2654 0.4915 0.2501; 0.2346 0.2585 0.0001; 0.2346 0.2585 0.5001", "O": "0.8660 0.8559 0.8744; 0.8840 0.8559 0.6244; 0.8660 0.8559 0.3744; 0.8840 0.8559 0.1244; 0.9339 0.5898 0.8189; 0.8162 0.5899 0.5689; 0.9339 0.5898 0.3189; 0.8162 0.5898 0.0689; 0.8660 0.3559 0.8744; 0.8840 0.3559 0.6244; 0.8660 0.3559 0.3744; 0.8840 0.3559 0.1244; 0.9339 0.0898 0.8189; 0.8162 0.0898 0.5689; 0.9339 0.0898 0.3189; 0.8162 0.0898 0.0689; 0.6160 0.8941 0.8744; 0.6340 0.8941 0.6244; 0.6160 0.8941 0.3744; 0.6340 0.8941 0.1244; 0.6838 0.6602 0.8188; 0.5662 0.6602 0.5689; 0.6838 0.6602 0.3188; 0.5661 0.6602 0.0689; 0.6160 0.3941 0.8744; 0.6340 0.3941 0.6244; 0.6160 0.3941 0.3744; 0.6340 0.3941 0.1244; 0.6838 0.1602 0.8188; 0.5661 0.1602 0.5689; 0.6838 0.1602 0.3188; 0.5662 0.1602 0.0689; 0.3660 0.8559 0.8744; 0.3840 0.8559 0.6244; 0.3660 0.8559 0.3744; 0.3840 0.8559 0.1244; 0.4339 0.5898 0.8189; 0.3162 0.5898 0.5689; 0.4339 0.5898 0.3189; 0.3162 0.5898 0.0689; 0.3660 0.3559 0.8744; 0.3840 0.3559 0.6244; 0.3660 0.3559 0.3744; 0.3840 0.3559 0.1244; 0.4339 0.0898 0.8189; 0.3162 0.0898 0.5689; 0.4339 0.0898 0.3189; 0.3162 0.0898 0.0689; 0.1160 0.8941 0.8744; 0.1340 0.8941 0.6244; 0.1160 0.8941 0.3744; 0.1340 0.8941 0.1244; 0.1838 0.6602 0.8188; 0.0662 0.6602 0.5689; 0.1838 0.6602 0.3188; 0.0662 0.6602 0.0689; 0.1160 0.3941 0.8744; 0.1340 0.3941 0.6244; 0.1160 0.3941 0.3744; 0.1340 0.3941 0.1244; 0.1838 0.1602 0.8188; 0.0661 0.1602 0.5689; 0.1838 0.1602 0.3188; 0.0662 0.1602 0.0689"}}, "run_times": ["one phase's search with PET-MAD, and its r²SCAN+rVV10 relaxations in our DFT code, 3 runs (96 atoms): 53 to 91 s each on 4 vCPUs (AMD EPYC).", "r²SCAN+rVV10 relaxations and responses to fields and strains, for 3 phases, in our DFT code (96 atoms): 134 s on one H200.", "the phases relaxed again in r²SCAN, in our DFT code, with steps from PET-MAD (96 atoms): 164 s on 4 vCPUs (AMD EPYC).", "r²SCAN relaxations and responses to fields and strains, for 3 phases, in our DFT code (96 atoms): 92 s on one H100.", "the phases relaxed again in PBEsol, in our DFT code, with steps from PET-MAD (96 atoms): 114 s on 4 vCPUs (AMD EPYC).", "PBEsol relaxations and responses to fields and strains, for 3 phases, in our DFT code (96 atoms): 79 s on one H200.", "the phases relaxed again in LDA, in our DFT code, with steps from PET-MAD (96 atoms): 127 s on 4 vCPUs (AMD EPYC).", "LDA relaxations and responses to fields and strains, for 3 phases, in our DFT code (96 atoms): 88 s on one H200.", "HSE06 relaxations and responses to fields and strains, for 3 phases, in our DFT code (96 atoms): 339 s on one H200."]}